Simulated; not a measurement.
{"series": "Loss of thf from MCl(thf) as a neutral molecule, in the gas", "what_changes": "the central atom, M", "about": "These values are gathered from the members' own records, and the series may have further members that aren't given here. A pair of members is compared in the methods that have both. The methods disagree on it if two put it in opposite orders, each by more than any stated margin, and it's otherwise too close to tell if one is within that margin. Signs are counted likewise. A percentage is null where the mean size is within the margin. Agreement between methods doesn't show that they're right.", "quantities": [{"quantity": "the reaction's enthalpy at 298 K, in kJ/mol", "methods_and_checks": ["Single points, in Gaussian bases, on PBE0-D3(BJ) structures, with shared vibrational and spin–orbit terms. CCSD(T) is in a triple-zeta basis, with MP2's correction to quadruple zeta. A member may never have been made. The check that follows covers only the members that are marked as within it. On 25 measured binding enthalpies of neutral ligands (mostly CO on transition metals, and amines and ethers on group 13), ωB97M-V is off by a mean of 13 kJ/mol (12%), and misses the marks that were set beforehand."], "members": [{"member": "CuCl(thf)", "note": "It's within the check. ωB97M-V's reaction energy is 29 kJ/mol below CCSD(T)'s 167 (both electronic), so the main value is unsure.", "ωB97M-V": 130.9, "PBE0-D3(BJ)": 131.6, "r²SCAN-D4": 151.5, "ωB97M(2)": 154.4, "CCSD(T)": 160.4}, {"member": "AgCl(thf)", "ωB97M-V": 89.5, "PBE0-D3(BJ)": 91.0, "r²SCAN-D4": 102.6, "ωB97M(2)": 99.4, "CCSD(T)": 101.6}, {"member": "AuCl(thf)", "note": "It's within the check.", "ωB97M-V": 131.3, "PBE0-D3(BJ)": 132.1, "r²SCAN-D4": 145.6, "ωB97M(2)": 145.0, "CCSD(T)": 142.0}], "agreement": {"margin": 4.0, "all methods": {"on_each_member's_sign": {"agree": 3, "disagree": 0}, "on_each_pair's_order": {"agree": 2, "disagree": 0, "too_close_to_tell": 1}}, "PBE0-D3(BJ) against ωB97M-V": {"on_each_member's_sign": {"agree": 3, "disagree": 0}, "on_each_pair's_order": {"agree": 2, "disagree": 0, "too_close_to_tell": 1}, "mean_difference": 1.0, "mean_absolute_difference_as_percent_of_the_mean_size": 0.9, "mean_absolute_difference_in_changes_between_members_as_percent_of_their_mean_size": 1.9}, "r²SCAN-D4 against ωB97M-V": {"on_each_member's_sign": {"agree": 3, "disagree": 0}, "on_each_pair's_order": {"agree": 2, "disagree": 0, "too_close_to_tell": 1}, "mean_difference": 16.0, "mean_absolute_difference_as_percent_of_the_mean_size": 13.6, "mean_absolute_difference_in_changes_between_members_as_percent_of_their_mean_size": 17.9}, "ωB97M(2) against ωB97M-V": {"on_each_member's_sign": {"agree": 3, "disagree": 0}, "on_each_pair's_order": {"agree": 2, "disagree": 0, "too_close_to_tell": 1}, "mean_difference": 15.7, "mean_absolute_difference_as_percent_of_the_mean_size": 13.4, "mean_absolute_difference_in_changes_between_members_as_percent_of_their_mean_size": 32.5}, "CCSD(T) against ωB97M-V": {"on_each_member's_sign": {"agree": 3, "disagree": 0}, "on_each_pair's_order": {"agree": 2, "disagree": 0, "too_close_to_tell": 1}, "mean_difference": 17.4, "mean_absolute_difference_as_percent_of_the_mean_size": 14.9, "mean_absolute_difference_in_changes_between_members_as_percent_of_their_mean_size": 45.0}}}, {"quantity": "the length of the bond that breaks, in Å", "methods_and_checks": ["Relaxed in PBE0-D3(BJ), in the DFT code. On 33 measured gas-phase bond lengths, PBE0-D3(BJ) is off by a mean of 0.009 Å (0.5%), and passes the marks that were set beforehand."], "members": [{"member": "CuCl(thf)", "PBE0-D3(BJ)": 1.907}, {"member": "AgCl(thf)", "PBE0-D3(BJ)": 2.173}, {"member": "AuCl(thf)", "PBE0-D3(BJ)": 2.099}]}]}